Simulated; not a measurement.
{"material": "amorphous W₄₀Ni₃₀P₂₀B₁₀", "nominal_atomic_percent": {"B": 10.0, "Ni": 30.0, "P": 20.0, "W": 40.0}, "how_its_cells_were_made": "The learned potential PET-MAD-S 1.6 cooled 6 melts of about 100 atoms (starting temperature 4200 to 4500 K) at 110 to 120 K/ps, with its pressure corrected to DFT's, to 45% of their starting temperature, and then to 300 K in a few ps. VASP, in r²SCAN at one k-point, without spin, then relaxed each glass's atoms and volume at 0 K. So fast a quench leaves more disorder than a real glass has, and the composition may really crystallise or unmix.", "cell": "Number 1 of 6. One cell's values scatter about the glass's.", "atoms_in_the_cell": {"B": 10, "Ni": 30, "P": 20, "W": 40}, "structure": {"method": "A learned potential's quench, relaxed in r²SCAN by VASP.", "cubic_cell_side_angstrom": 10.867, "positions_angstrom": {"B": [[8.65, 4.62, 0.49], [7.49, 1.04, 5.02], [6.07, 1.87, 0.19], [5.1, 7.41, 8.05], [8.39, 9.23, 3.77], [9.97, 3.28, 4.39], [9.47, 1.83, 9.8], [1.85, 9.6, 9.5], [2.21, 5.57, 3.05], [8.82, 2.07, 8.09]], "Ni": [[4.04, 3.41, 6.46], [8.93, 2.98, 6.31], [6.85, 7.97, 9.05], [8.32, 0.27, 2.61], [2.45, 10.83, 8.06], [0.32, 9.32, 7.98], [9.89, 0.63, 7.4], [3.82, 3.68, 3.13], [2.24, 1.82, 1.96], [1.94, 4.39, 1.38], [7.44, 1.11, 7.0], [7.95, 6.26, 10.48], [0.35, 9.32, 10.86], [3.6, 8.66, 8.66], [2.57, 2.31, 8.87], [4.5, 5.59, 7.35], [0.44, 6.02, 3.93], [5.83, 6.93, 1.26], [2.21, 0.41, 10.8], [9.77, 0.39, 0.4], [4.5, 6.67, 9.89], [2.79, 1.16, 5.93], [5.18, 9.07, 10.73], [0.43, 0.62, 9.33], [4.41, 4.92, 1.03], [8.89, 8.04, 5.56], [5.82, 2.84, 2.0], [7.22, 1.92, 9.32], [0.29, 1.91, 5.51], [5.7, 9.17, 7.4]], "P": [[4.48, 10.44, 6.23], [6.33, 5.86, 8.86], [4.34, 8.24, 2.33], [6.68, 10.68, 8.71], [8.54, 5.14, 7.11], [3.32, 1.68, 3.87], [10.01, 7.46, 10.61], [1.97, 3.1, 6.62], [10.71, 10.3, 2.09], [2.63, 5.99, 0.04], [4.35, 3.64, 8.74], [9.34, 6.57, 2.8], [0.82, 10.85, 6.38], [2.49, 10.3, 1.93], [7.22, 8.29, 0.26], [9.62, 10.1, 9.39], [6.21, 0.89, 2.97], [4.03, 10.69, 9.68], [2.78, 6.97, 7.2], [0.33, 5.42, 8.18]], "W": [[8.26, 2.45, 0.87], [2.4, 7.82, 3.74], [6.45, 3.69, 7.5], [8.35, 9.43, 7.46], [7.23, 4.96, 2.2], [4.11, 10.23, 3.9], [5.93, 4.56, 4.96], [2.39, 9.1, 6.08], [9.39, 7.14, 8.31], [1.27, 10.8, 3.91], [3.84, 2.7, 0.12], [9.12, 8.66, 1.67], [1.38, 3.46, 3.77], [5.48, 1.79, 5.14], [0.15, 2.93, 8.31], [10.34, 1.77, 2.72], [10.84, 5.09, 10.56], [7.06, 7.25, 3.77], [10.12, 4.37, 2.2], [0.46, 2.54, 0.16], [6.4, 9.41, 2.27], [2.81, 8.47, 0.42], [7.35, 10.74, 0.11], [4.59, 0.43, 1.15], [10.66, 8.55, 3.94], [0.49, 7.13, 6.29], [1.37, 7.3, 9.26], [2.71, 5.31, 5.24], [4.58, 6.0, 3.29], [6.32, 4.09, 10.52], [0.79, 7.0, 1.51], [6.73, 9.78, 5.12], [6.92, 6.81, 6.62], [7.91, 2.78, 3.74], [4.69, 7.53, 5.44], [4.96, 1.26, 7.88], [8.81, 3.97, 9.22], [9.31, 10.83, 5.1], [0.15, 4.51, 5.95], [8.74, 5.27, 4.74]]}}, "density": {"method": "The volume that VASP's r²SCAN gave after the learned potential's quench.", "known_error": "Against 31 measured amorphous metals it was 3% high on average, and its root-mean-square error in a change was 9%.", "g_per_cm3": 12.7}, "resistivity": {"method": "Calculated by the Kubo–Greenwood formula, in r²SCAN without spin, by our plane-wave PAW DFT code, at 500 eV on a shifted 3×3×3 mesh. The formula's delta function is broadened to a half-width of 0.1 eV at 1/e of its height. The conductivity is averaged over the axes. The structure is VASP's relaxed one, with no thermal motion, so the temperature enters only by the Fermi function. Spin–orbit coupling, localisation beyond the cell, and a real sample's impurities, voids and surfaces are left out.", "known_error": "It narrowly missed our bar on 93 measured amorphous metals with under 40% of Mn, Fe and Co. It was about 10% low on average, and the root-mean-square error of the logarithm was 26% (32% among films), against 53% for one constant. By a split made afterwards, the 71 that are based on transition metals give 21% against 28%, with 83% of clearly different pairs in the right order, where our bar is 85%. All ten that measure over 300 µΩ cm came out at 0.4 to 0.7 of that. Only one of the 93 held nitrogen, and none was a boride or phosphide of an early transition metal.", "cautions": ["Some of these results are doubtful; see the notes after them."], "at_300_k_microohm_cm": 206.0, "at_other_broadenings_microohm_cm": {"0.05 eV": 215.0, "0.2 eV": 191.0, "0.4 eV": 174.0}, "notes_on_the_results": {"cautions": ["In this cell, the program found no broadening at which the conductivity is level at 300 K.", "The ten checked alloys that were calculated at over 200 µΩ cm came out at 0.5 to 1.4 of their measured values, and mostly too low."]}}, "density_of_states": {"method": "Our sums over the same levels, in r²SCAN without spin, by our plane-wave PAW DFT code, each broadened by exp(−x²/s²) with s = 0.15 eV, and counting both spins.", "known_error": "It wasn't checked against measurements. A measured Sommerfeld coefficient is larger than the bare one, by the electrons' coupling to vibrations and spins.", "at_the_fermi_level_per_ev_and_atom": 0.49}, "run_times": ["r²SCAN ground state and Kubo–Greenwood sums in our DFT code (100 atoms): 196 s on 16 vCPUs (AMD EPYC)."]}